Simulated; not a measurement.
{"formula": "Sr2MgSb2", "space_group": "Cmc2_1", "property": "point defect", "of": {"defect": "Sb vacancy", "site": ["Sb", "4a", 0, 0.4364, 0.7891]}, "method": {"name": "DD-RSH-CAM supercell at one k-point, with the atoms held where r²SCAN+rVV10 left them after a search in PBEsol, and corrected for its size", "program": "Our DFT code for the hybrid's energies, with VASP 6.6.1 for the search and the defect's orbitals, our DFT code for the band gap and the permittivities, and pydefect 0.10.1 for the correction", "known_error": "Seven anion vacancies' levels were 0.2 eV from measured ones on average. Those checks against measurement, and any on this hybrid's levels in the notes, took its energies from VASP, and weren't repeated with our DFT code's, which are used here."}, "notes": ["Charges from +3 to −1 were calculated, in a supercell of 50 atoms whose images lie 12.2 Å apart. There, at one mean-value k-point, away from Γ, VASP relaxed twelve defect structures with PBEsol, and then, with r²SCAN+rVV10, the best at each charge that the defect held. A relaxation stops, often at its first step in the second functional, once it is predicted to gain under 4 meV more in the first or 8 meV in the second, and that gain is counted. One that runs out of steps may have up to 50 meV left. The size correction (after Kumagai and Oba) uses a static permittivity of 13.9 to 14.4 by axis. Of two sites it is on the one that is lowest at a charge of +3, by 0.11 eV in PBEsol. Its other charges were started only there, and on another site its levels may differ.", "The remaining notes are on the crystal's structure and ground state.", "Without spin–orbit coupling, a narrow gap in r²SCAN+rVV10 of a compound of Sb, Te, Hg or Tl can be too wide as well as too narrow.", "With spin–orbit coupling a gap in r²SCAN+rVV10 is usually too narrow, so it needn't be nearer the real one than the gap without."], "structure": {"cell": {"a": 4.766, "b": 17.834, "c": 7.938}, "sites": [["Sr", "4a", 0, 0.0293, 0], ["Sr", "4a", 0, 0.2027, 0.3264], ["Mg", "4a", 0, 0.4051, 0.1545], ["Sb", "4a", 0, 0.1713, 0.7423], ["Sb", "4a", 0, 0.4364, 0.7891]], "relaxed_in": "r²SCAN+rVV10", "starting_structure": "a calculated one, made by putting other elements into a structure from the Materials Project or the Crystallography Open Database and relaxing it with the learned potential PET-OMat"}, "values": {"host_band_gap_eV": 1.48, "stable_charges": [2, 1, 0], "transition_levels": [{"charges": "+2/+1", "above_valence_band_eV": 0.54, "below_conduction_band_eV": 0.94}, {"charges": "+1/0", "above_valence_band_eV": 1.42, "below_conduction_band_eV": 0.05}]}, "ground_state": {"method": "r²SCAN+rVV10", "program": "our DFT code", "energy_above_hull_meV_per_atom": 0, "magnetic_order": "none"}, "notes_on_the_results": {"notes": ["VASP then ran DD-RSH-CAM on five of the defect's structures and on the perfect cell, with the atoms held. Those are the states that were stable in r²SCAN or might become so, and the hybrid hasn't tested any other charge. The valence-band top is the perfect cell's highest level, moved by r²SCAN's step from its k-point to the true top, and the gap of 1.5 eV is DD-RSH-CAM's by our DFT code. These values leave out spin–orbit coupling, which narrows the ground state's gap by 0.16 eV. DD-RSH-CAM's share of exact exchange falls from 100% at short range to 12% at long range, which is the inverse of the crystal's electronic permittivity, and is half way between at 0.4 Å. Our DFT code then ran each of VASP's DD-RSH-CAM supercells again, with its own PAW files, starting from VASP's spins, and sought no other spin. The hybrid's energies and forces, the potentials for its size corrections and the perfect cell's levels are all our DFT code's. VASP's runs give only the shapes and heights of the defect's orbitals, which decide whether a state counts, and the atoms' shares of the spin.", "As the Fermi level rises through the gap, the defect's charge goes from +2 to +1, then 0. (+2/+1) lies 0.54 eV above the valence-band top and 0.94 eV below the conduction-band bottom. (+1/0) lies 1.42 eV above the valence-band top and 0.05 eV below the conduction-band bottom. No negative state was found to be stable in the gap (though the crossing (0/−1) lies only 0.21 eV inside the conduction band).", "Counting from the valence-band top, the study from r²SCAN+rVV10's energies, in HSE06's gap of 1.4 eV, has (+2/+1) at 0.46 eV; (+1/0) at 1.26 eV. That puts (+2/+1) 0.90 eV and (+1/0) 0.10 eV below HSE06's conduction-band bottom.", "At a charge of +2, with one unpaired electron, its 2 nearest Mg (at first 2.95 to 3.02 Å away) move about 0.35 Å outwards, and its 6 nearest Sr (at first 3.35 to 3.45 Å away) move about 0.1 Å outwards. At a charge of +1, its 2 nearest Mg (at first 2.95 to 3.02 Å away) move by under 0.05 Å on average, and its 6 nearest Sr (at first 3.35 to 3.45 Å away) move about 0.05 Å outwards. At a charge of 0, with one unpaired electron and 33% of the atoms' spin on two Mg, its 2 nearest Mg (at first 2.95 to 3.02 Å away) move about 0.05 Å inwards, and its 6 nearest Sr (at first 3.35 to 3.45 Å away) move by up to 0.1 Å outwards and 0.1 Å inwards."]}, "run_times": {"this_property": ["Our DFT code, r²SCAN DFPT permittivity and Born charges with their ground state (10 atoms, 80 k-points, 270-point k-mesh for the density and further k-points of its own for the field's response): 58 s on 16 vCPUs (AMD EPYC).", "Our DFT code, RPA@r²SCAN dielectric matrix at one q-point with its ground state (10 atoms, 3 k-points, 1,407 empty bands, 150 eV screening cutoff): 79 s on 16 vCPUs (Intel Xeon).", "Our DFT code, DD-RSH-CAM single point (10 atoms, 48 k-points): 3.2 min on 16 vCPUs (Intel Xeon).", "Our DFT code, DD-RSH-CAM's screened stand-in single point with band energies (10 atoms, 48 k-points, bands at 2 k-points): 94 s on 16 vCPUs (Intel Xeon).", "Our DFT code, r²SCAN single point, 2 runs (10 atoms): 13 s (36 k-points) and 25 s (144 k-points) on 4 vCPUs (AMD EPYC).", "Our DFT code, r²SCAN single point with band energies, 3 runs (10 atoms, 36 k-points): from 17 s (bands at 11 k-points) to 43 s (bands at 62 k-points) on 4 vCPUs (AMD EPYC), summing to 80 s.", "Our DFT code, HSE06 single point with band energies (10 atoms, 48 k-points, bands at 2 k-points): 97 s on 16 vCPUs (Intel Xeon).", "Our DFT code, r²SCAN single point with band energies (10 atoms, 72 k-points, bands at 4 k-points): 14 s on 4 vCPUs (Intel Xeon).", "Our DFT code, r²SCAN DFPT Γ-point phonons, permittivity and Born charges with their ground state (10 atoms, 80 k-points, 270-point k-mesh for the density and further k-points of its own for the field's response): 3.3 min on 16 vCPUs (Intel Xeon).", "pydefect, finite-size charge corrections, 21 runs: 1 to 4 s each on 4 vCPUs, summing to 51 s.", "Our DFT code, DD-RSH-CAM single point of a supercell, 6 runs (1 k-point): from 2.0 min (49 atoms) to 4.7 min (49 atoms, spin-polarised) on 4 vCPUs (Intel Xeon), summing to 17 min.", "Its runs, timed or not, include those on the perfect crystal, and the semilocal search for the defect's structures."]}}